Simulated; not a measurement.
{"formula": "LaRhCuGa2", "space_group": "I-4m2", "property": "relaxed structure and formation energy", "method": {"name": "r²SCAN", "program": "dft", "known_error": "On alloys and other crystals with few anions or none in our tests, it missed measured formation enthalpies by 0.05 eV per atom and volumes by 1.5% on average. Its competing phases and elements may have used any of our builds. Put on one zero, their energies agreed within 0.13 meV per atom in nine of ten, but about one magnetic run in fifty ended in another state."}, "notes": ["A learned potential took the relaxation's first steps, and DFT finished it. No distortion of lower symmetry was looked for, except any that an order of spins or orbitals brings, so the crystal may be unstable against one.", "The hull is built from a list of measured and predicted phases of these elements, in the same method. Most of those were relaxed by a learned potential and then loosely by DFT, which in a few left the potential's cell as it was.", "In our tests the cohesive energies of 22 transition metals missed by 0.4 eV per atom on average, and a compound carries its elements' errors in proportion.", "The states at the Fermi level are averaged over about 0.1 eV.", "The formation energy is relative to double hcp La, fcc Rh, fcc Cu and α-Ga."], "structure": {"cell": {"a": 4.328, "c": 10.013}, "sites": [["La", "2a", 0, 0, 0], ["Rh", "2c", 0, 0.5, 0.25], ["Cu", "2d", 0, 0.5, 0.75], ["Ga", "4e", 0, 0, 0.3678]], "relaxed_in": "r²SCAN", "before_relaxation": {"source": "a calculated one from the Open Quantum Materials Database", "space_group": "I-4m2", "cell": {"a": 4.322, "c": 10.166}, "sites": [["La", "2a", 0, 0, 0], ["Rh", "2c", 0, 0.5, 0.25], ["Cu", "2d", 0, 0.5, 0.75], ["Ga", "4e", 0, 0, 0.3699]]}}, "values": {"formation_energy_eV_per_atom": -0.615, "energy_above_hull_meV_per_atom": 81, "cohesive_energy_eV_per_atom": 4.4, "band_gap_eV": 0.0, "states_at_fermi_level_per_eV_per_atom": 0.95, "unenhanced_sommerfeld_coefficient_mJ_per_K2_per_mol_of_atoms": 2.23, "density_g_per_cm3": 7.87, "volume_Å3_per_atom": 18.76, "magnetic_order": "none", "dimensions_of_bonding": 3, "is_polar": false, "nearest_neighbours_Å": {"Cu–Ga": 2.46, "Rh–Ga": 2.46, "La–Rh": 3.31}, "neighbours": {"La": "4 Rh at 3.31 Å, 4 Cu at 3.31 Å and 8 Ga at 3.33 Å", "Rh": "4 Ga at 2.46 Å, 4 Cu at 3.06 Å and 4 La at 3.31 Å", "Cu": "4 Ga at 2.46 Å, 4 Rh at 3.06 Å and 4 La at 3.31 Å", "Ga": "2 Rh at 2.46 Å, 2 Cu at 2.46 Å, 1 Ga at 2.65 Å and 4 La at 3.33 Å"}, "lowest_mixture_of_other_formulas": [{"formula": "LaRh2Ga2", "space_group": "I4/mmm", "share_of_atoms": 0.5, "formation_energy_eV_per_atom": -0.9, "structure_is_from": "OQMD"}, {"formula": "LaGa2", "space_group": "P6/mmm", "share_of_atoms": 0.3, "formation_energy_eV_per_atom": -0.819, "structure_is_from": "the Materials Project"}, {"formula": "Cu", "share_of_atoms": 0.2}], "energy_above_that_mixture_meV_per_atom": 81}, "notes_on_the_results": {"notes": ["Another structure of this formula, one from OQMD in space group P4/nmm, lies 79 meV per atom below the crystal. That structure has a formation energy of −0.694 eV per atom and 18.4 Å³ per atom, and is listed with 10 atoms in its primitive cell. On its own mesh of k-points, that structure's gap is zero in r²SCAN.", "No lower state came from starting with parallel or opposed spins."]}, "run_times": {"relaxation_and_ground_state": ["The learned potential PET-MAD, first guess at the structure, which DFT may not use (5 atoms): 11 s on 4 vCPUs (Intel Xeon).", "r²SCAN single point, 13 runs: from 5 s (5 atoms, 400 k-points, light settings) to 26 s (10 atoms, 196 k-points, spin-polarised, light settings) on 4 vCPUs (AMD EPYC), summing to 2.3 min.", "r²SCAN single point, 4 runs (10 atoms, spin-polarised, light settings): from 13 s to 23 s (both of those: 256 k-points) on 16 vCPUs, summing to 70 s.", "r²SCAN relaxation, 2 runs (5 atoms, 5 steps): 8 s (400 k-points) and 19 s (972 k-points) on 4 vCPUs (AMD EPYC).", "r²SCAN single point with band energies (5 atoms, 512 k-points, bands at 199 k-points): 11 s on 4 vCPUs (AMD EPYC).", "Together these used 31 vCPU-minutes."]}}